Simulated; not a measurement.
{"formula": "SrIr4Ga2Ge4", "space_group": "I-42m", "property": "refractive index and optical absorption", "method": {"name": "r²SCAN by independent particles, moved to HSE06's gap, without excitons, local fields, phonons or spin–orbit coupling", "program": "dft", "known_error": "In our tests on 54 crystals with direct gaps over 1.2 eV, it missed the refractive index measured below the gap by 3% on average, while Abbe numbers were about a quarter too high, and absorption near the edge was often only half the measured."}, "notes": ["If p, d or f levels of Ir form a band edge, spin–orbit coupling mixes them, which can brighten a weak or forbidden transition, though not one that parity forbids, and can shrink the spread between polarisations.", "The onsets share the error of HSE06's gap. In our tests on nine compounds of Pd, Pt or Ir without moments, none an oxide, fluoride or chloride, HSE06 missed the measured gap by 0.3 eV on average, either way.", "Coordinates of k are in the reciprocal axes of the conventional cell.", "The remaining notes are on the crystal's structure and ground state.", "In an intermetallic compound, boride, carbide or silicide of a transition metal, the gap in r²SCAN can be too wide as well as too narrow.", "With spin–orbit coupling a gap in r²SCAN is usually too narrow, so it needn't be nearer the real one than the gap without."], "caution": "Some of these results are doubtful; see the notes after them.", "structure": {"cell": {"a": 6.685, "c": 8.933}, "sites": [["Sr", "2a", 0, 0, 0], ["Ir", "8i", 0.1668, 0.1668, 0.4066], ["Ga", "4c", 0, 0.5, 0], ["Ge", "8i", 0.1823, 0.1823, 0.6947]], "relaxed_in": "r²SCAN", "starting_structure": "a calculated one, made by putting other elements into a structure from the Materials Project or the Crystallography Open Database and relaxing it with the learned potential PET-OMat"}, "values": {"refractive_index_at_long_wavelengths": 4.4, "electronic_permittivity": 19.3, "refractive_index_at_589_nm": 4.45, "refractive_index_at_589_nm_by_polarisation": {"across c": 4.53, "along c": 4.33}, "birefringence_at_long_wavelengths": 0.293, "birefringence_at_589_nm": 0.205, "abbe_number": null, "onset_of_direct_absorption_at_1_per_μm_eV": 0.77, "onset_above_band_gap_eV": 0.4, "onset_of_direct_absorption_at_10_per_μm_eV": 1.14, "direct_absorption_at_589_nm_per_μm": 25, "efficiency_of_an_ideal_solar_cell_0.5_μm_thick_by_direct_absorption_percent": 6.5}, "ground_state": {"method": "r²SCAN", "program": "dft", "energy_above_hull_meV_per_atom": 0, "magnetic_order": "none"}, "notes_on_the_results": {"notes": ["Every transition is moved up by 0.24 eV, which makes the least direct gap 0.74 eV, as in HSE06. The band gap in HSE06 is 0.37 eV, and without phonons nothing is absorbed between the two.", "The transition across r²SCAN's least direct gap, at a point near k = (0.29, 0, 0.21), is weak: its Kane energy 2|p|²/m is 0.05 eV, as a mean over polarisations (0.08 across c and 0.01 along c). The first transition at that point whose mean Kane energy is 1 eV or more lies 1.83 eV higher.", "Some polarisation reaches 1 per μm at 0.76 eV, and at 0.87 eV all of them do, a spread of 0.11 eV. By axis, it is first reached at 0.76 eV across c and 0.87 eV along c.", "Up to 8 eV, the mean ε₂, smoothed by 0.1 eV, has a peak of 22 at 3.0 eV.", "Light of 589 nm lies above the direct gap, so the index there is the real part of a complex one, which we haven't tested and which can change fast with the wavelength. The mean index rises by 0.6238 from 656 to 486 nm, for an Abbe number of 5.5, which doesn't count, since the crystal absorbs at or near those wavelengths.", "Sunlight (AM1.5G) offers 67.4 mA/cm² above the band gap of 0.37 eV, of which a film 500 nm thick on a mirror, with no reflection at its front, absorbs 56.6 by direct transitions. With only the radiative loss of a perfect absorber with that gap, a film's efficiency would be 6.5%.", "Spin–orbit coupling, which is left out, narrows the least direct gap by 0.23 eV, and may move the onsets by as much. A solar cell's efficiency could be far from this one."]}, "run_times": {"this_property": ["HSE06 single point with band energies, 3 runs (11 atoms, 75 k-points): from 36 s (bands at 5 k-points) to 62 s (bands at 17 k-points) on 16 vCPUs (AMD EPYC), summing to 2.5 min.", "r²SCAN single point with independent-particle optics (11 atoms, 192 k-points, 48-point k-mesh for the optics, 145 bands, k·p interpolation between the k-points): 70 s on 4 vCPUs (AMD EPYC).", "r²SCAN single point with independent-particle optics (11 atoms, 192 k-points, 1 k-point for the optics, 41 empty bands): 30 s on 4 vCPUs (AMD EPYC).", "Together these used 46 vCPU-minutes."]}}